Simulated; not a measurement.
{"formula": "GeAt4O12", "space_group": "P-1", "property": "point defect", "of": {"defect": "Cl on O's site", "site": ["O", "2i", 0.1593, 0.2391, 0.8773]}, "method": {"name": "r²SCAN supercell at one k-point, searched from several starting structures in PBEsol, corrected for its size, and set against HSE06's band edges", "program": "VASP 6.6.1, with our DFT code for the band edges and the permittivity, and pydefect 0.10.1 for the correction", "known_error": "Twenty donors' levels were 0.15 eV from measured ones on average, but the seven deeper than 0.1 eV were 0.4 off and the worst 1.4; formation energies were 0.5 eV off for Schottky and Frenkel pairs, nearly all in halides, and a like calculation of neutral oxygen vacancies was 0.8 eV off."}, "notes": ["The remaining notes are on the crystal's structure and ground state.", "Nearly all the compounds of At from which the hull is built are copies of like elements' compounds, so a missing competing phase is likelier than usual.", "Spin–orbit coupling, left out unless a result names it, is strong in At. In our r²SCAN tests it raised four astatides' formation energies by 0.2 eV per At atom, lowered KAtF₄'s by as much, and narrowed the astatides' gaps by up to 0.9 eV.", "The gap in r²SCAN is typically 20 to 30% too narrow, by our tests.", "With spin–orbit coupling a gap in r²SCAN is usually too narrow, so it needn't be nearer the real one than the gap without."], "caution": "Some of these results are doubtful; see the notes after them.", "structure": {"cell": {"a": 5.065, "b": 6.019, "c": 8.132, "alpha": 88.39, "beta": 87.1, "gamma": 89.83}, "sites": [["Ge", "1a", 0, 0, 0], ["At", "2i", 0.0113, 0.7181, 0.3345], ["At", "2i", 0.4894, 0.7794, 0.728], ["O", "2i", 0.1593, 0.2391, 0.8773], ["O", "2i", 0.1894, 0.0426, 0.1934], ["O", "2i", 0.179, 0.5712, 0.6087], ["O", "2i", 0.2694, 0.1092, 0.5484], ["O", "2i", 0.2723, 0.8001, 0.9319], ["O", "2i", 0.3437, 0.4954, 0.2167]], "relaxed_in": "r²SCAN", "starting_structure": "a guess, made by putting other elements into another crystal's structure, with its cell estimated from like compounds, by learned potentials and a fit to DFT's volumes"}, "values": {"host_band_gap_eV": 3.3, "stable_charges": [1, -1], "transition_levels": [{"charges": "+1/-1", "above_valence_band_eV": 2.22, "below_conduction_band_eV": 1.08}], "formation_energy_with_fermi_level_at_valence_band_top_eV": {"+1": -0.02, "0": 2.47, "-1": 4.42}, "formation_energy_with_fermi_level_in_mid_gap_eV": 1.63, "growth_for_these_energies": {"chemical_potentials_from_elements_at_0_K_eV": {"Cl": -1.2, "O": -0.46}, "in_equilibrium_with": ["the phases into which the crystal would decompose, in its place", "elemental At", "Cl₂ gas at 1000 K and 1 bar", "solid At₂O₅ (structure by analogy)"]}, "capture_of_a_carrier": {"charge_before": -1, "captures": "hole", "zero_phonon_line_eV": 1.95, "relaxation_energy_eV": 0.68, "mean_phonon_energy_meV": 40, "huang_rhys_factor": null, "classical_barrier_to_nonradiative_capture_eV": 0.58, "emission_peak_if_radiative_eV": 1.26, "emission_width_at_300_K_eV": 0.48}}, "ground_state": {"method": "r²SCAN", "program": "our DFT code", "energy_above_hull_meV_per_atom": 58, "magnetic_order": "none"}, "notes_on_the_results": {"notes": ["Charges from +1 to −1 were calculated, in a supercell of 68 atoms whose images lie 10.1 Å apart. There, at one mean-value k-point, away from Γ, VASP relaxed 13 defect structures with PBEsol, and then, with r²SCAN, the best at each charge that the defect held. A relaxation stops, often at its first step in the second functional, once it is predicted to gain under 4 meV more in the first or 8 meV in the second, and that gain is counted. One that runs out of steps may have up to 50 meV left. The size correction (after Kumagai and Oba) uses a static permittivity of 14 to 34 by axis. Of three sites it is on the one that is lowest at a charge of +1, by 0.25 and 1.29 eV in PBEsol. Its other charges were started only there, and on another site its levels may differ. Of the six sites that O has, only three were calculated.", "Aligned by the mean electrostatic potential, HSE06's valence-band top lies 0.57 eV below r²SCAN's, and its conduction-band bottom 0.25 eV above r²SCAN's, whose gap is 2.48 eV with the supercell's settings. These values leave out spin–orbit coupling, which narrows the ground state's gap by 0.44 eV. Unless it is said below, a deep level stays put while those edges move, so its depth changes by that edge's shift.", "The level (+1/−1) takes more than one electron at once (negative U), and there the charge 0 lies 0.27 eV higher.", "At a charge of +1, it has 1 Ge at 2.38 Å, 1 At at 2.52 Å and 2 O at 2.84 Å, where O had 1 Ge at 1.89 Å, 1 At at 1.98 Å and 2 O at 2.62 to 3.04 Å, and lies 0.5 Å off the site. At a charge of −1, it has 1 Ge at 2.22 Å, where O had 1 Ge at 1.89 Å and 1 At at 1.98 Å (of which 1 At is now 3.01 Å away), and lies 0.6 Å off the site, and one O atom has moved 0.7 Å off its site.", "By these energies the crystal can't form from O₂ at 1000 K and 1 bar (−1.10 eV for O), so, of the growths that its competing phases allow, the one that needs the least of that gas is taken, whether or not it is the best. These energies put the crystal 58 meV per atom above its competing phases of other formulas, so it is taken as level with them, which narrows the chemical potentials' range or fixes them.", "At a charge of −1 the defect can capture a hole from the valence-band top, which frees 1.95 eV. The atoms then move, by 6.8 amu^½ Å in mass-weighted distance, and give 0.68 eV to phonons, so the emission peaks at 1.26 eV. Of that relaxation, 0.21 eV is the correction for the cell's size, mostly for the ions' polarisation beyond it. The motion and its forces are only those within the cell. By the forces that set off that motion, the phonons' mean energy is 40 meV, and so the Huang–Rhys factor is 17. That makes the band 0.39 eV wide at half its height in the cold, and 0.48 eV at 300 K. The two states' parabolas cross 0.58 eV up, which is the classical barrier to capture without light. Any error in HSE06's gap passes into these energies. This capture is at the level (0/−1), 1.95 eV above the valence-band top and 1.36 eV below the conduction-band bottom. That isn't among the levels above, since the state at a charge of 0 misses being stable by 0.27 eV where it comes nearest. In that state, with one unpaired electron and 51% of the atoms' spin on one At, it has 1 Ge at 2.27 Å and 1 At at 2.76 Å, where O had 1 Ge at 1.89 Å and 1 At at 1.98 Å, and lies 0.6 Å off the site. Stiff modes rule the phonons' mean energy, and far softer ones the atoms' motion, so that Huang–Rhys factor can't be trusted. The hole is taken from its band's edge, though by this method it first traps itself in this crystal, by 0.17 eV, which would lower the zero-phonon line by as much. In our tests in GaN, this method's emission peaks were 0.15 to 0.9 eV too low.", "With the Fermi level less than 0.02 eV above the valence-band top its energy is below zero, so it would form until it had pushed the Fermi level back. No growth is in equilibrium with so unstable a crystal. Its own atoms' chemical potentials are on average 0.06 eV higher than those that are used, and one element's may be many times that, which would shift the formation energies, but not the levels. The supercell's shape and volume were held, and the strain around this Cl reaches its images, so the formation energies may be too high or too low.", "Only the nearest neighbours are listed, so longer bonds may be left out. HSE06 often makes so wide a gap too narrow, by a few tenths of an eV or, in the widest, by over 2 eV, so levels may lie further from one edge or both than is given, and one just inside the true gap may be missed. The edges' error also passes into the formation energies of charged states, and of those with a shallow or localised carrier."]}, "run_times": {"this_property": ["Our DFT code, r²SCAN single point (17 atoms, 40 k-points): 19 s on 4 vCPUs (Intel Xeon).", "Our DFT code, HSE06 single point with band energies (17 atoms, 40 k-points, bands at 2 k-points): 2.3 min on 16 vCPUs (Intel Xeon).", "Our DFT code, r²SCAN single point with band energies (17 atoms, 80 k-points, bands at 4 k-points): 17 s on 16 vCPUs (Intel Xeon).", "Our DFT code, r²SCAN DFPT Γ-point phonons, permittivity and Born charges with their ground state (17 atoms, 72 k-points, 384-point k-mesh for the field's response in a reduced basis): 45 min on 16 vCPUs (Intel Xeon).", "pydefect, finite-size charge corrections, 13 runs: 2 to 4 s each on 4 vCPUs (Intel Xeon), summing to 33 s.", "Its runs, timed or not, include those on the perfect crystal, and any on an element, but not those behind its hull of competing phases."]}}